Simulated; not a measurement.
{"formula": "Sr2Cu2ZrS5", "space_group": "C2/m", "property": "Seebeck coefficient against doping and temperature", "of": {"carriers": "electrons"}, "method": {"name": "Boltzmann equation at a constant relaxation time, on r²SCAN's bands with spin–orbit coupling", "program": "The DFT code and BoltzTraP2 26.3.1", "known_error": "In our tests on 18 doped crystals with gaps under 1 eV in r²SCAN, it missed 76 measured coefficients by 24 μV/K in the median, and nine in ten by under 100."}, "notes": ["BoltzTraP2 interpolated the bands from 220 k-points that symmetry leaves distinct, and misses further points near the edges by about 1 meV.", "The undoped values hang on the gap, and the coefficient above all on the assumption that electrons and holes have the same relaxation time. At 300 K they hold only for a perfect crystal, since a real one's defects can outnumber so few carriers.", "Each mass is that of one parabolic band with as many electrons and the same conductivity or Seebeck coefficient. Those are of the electrons alone, and count the undoped crystal's own among them.", "While one sign of carrier conducts, the coefficient depends on how the relaxation time changes with energy, and not on its length. The second set of values has scattering in proportion to the density of states, which in doped crystals missed measurements by more, nearly always falling short, and sometimes had the wrong sign.", "Doping only moves the Fermi level in the static crystal's bands, which is crude at 10²¹ per cm³. Phonon drag and polarons are left out, and whether the crystal can be so doped or so heated isn't calculated.", "The remaining notes are on the crystal's structure and ground state.", "r²SCAN puts Cu's and Ag's filled d levels too high, so such a compound's gap is typically 0.6 to 1.1 eV too narrow, and can close."], "caution": "Some of these results are doubtful; see the notes after them.", "values": {"net_doping_per_cm3": [1e+18, 1e+19, 1e+20, 1e+21], "seebeck_coefficient_microvolt_per_K": {"300 K": [-450, -263, -111, -35], "600 K": [-123, -284, -195, -61], "900 K": [-65, -109, -216, -80]}, "seebeck_coefficient_with_scattering_by_density_of_states_microvolt_per_K": {"300 K": [-383, -196, -47, -40], "600 K": [-166, -235, -114, -64], "900 K": [-129, -148, -159, -81]}, "seebeck_coefficient_by_axis_microvolt_per_K": {"best conducting": {"300 K": [-461, -275, -124, -42], "600 K": [-193, -321, -215, -70], "900 K": [-157, -192, -244, -89]}, "second": {"300 K": [-434, -244, -81, 31], "600 K": [-39, -225, -136, 31], "900 K": [117, 65, -121, 20]}, "third": {"300 K": [-432, -254, -97, 16], "600 K": [135, -117, -158, 10], "900 K": [130, 105, -94, 0]}}, "conductivity_over_relaxation_time_1e18_per_ohm_m_s": {"300 K": [0.05, 0.49, 4.2, 25], "600 K": [0.3, 0.5, 3.6, 24], "900 K": [1.4, 1.5, 3.4, 23]}, "conductivity_over_relaxation_time_by_axis_1e18_per_ohm_m_s": {"best conducting": {"300 K": [0.091, 0.9, 8.4, 69], "600 K": [0.57, 1.0, 7.9, 67], "900 K": [2.8, 3.0, 7.9, 64]}, "second": {"300 K": [0.05, 0.48, 3.5, 5.2], "600 K": [0.24, 0.38, 2.4, 4.9], "900 K": [1.0, 1.0, 1.8, 4.4]}, "third": {"300 K": [0.0087, 0.083, 0.66, 2.0], "600 K": [0.079, 0.09, 0.5, 1.7], "900 K": [0.34, 0.33, 0.44, 1.4]}}, "undoped_seebeck_coefficient_microvolt_per_K": {"300 K": -129, "600 K": -84, "900 K": -60}, "undoped_seebeck_coefficient_with_scattering_by_density_of_states_microvolt_per_K": {"300 K": -209, "600 K": -143, "900 K": -127}, "undoped_seebeck_coefficient_by_axis_microvolt_per_K": {"best conducting": {"300 K": -130, "600 K": -159, "900 K": -153}, "second": {"300 K": -247, "600 K": 4, "900 K": 123}, "third": {"300 K": 219, "600 K": 164, "900 K": 133}}, "undoped_conductivity_over_relaxation_time_1e18_per_ohm_m_s": {"300 K": 0.0062, "600 K": 0.29, "900 K": 1.4}, "undoped_conductivity_over_relaxation_time_by_axis_1e18_per_ohm_m_s": {"best conducting": {"300 K": 0.011, "600 K": 0.55, "900 K": 2.7}, "second": {"300 K": 0.0053, "600 K": 0.23, "900 K": 1.0}, "third": {"300 K": 0.0018, "600 K": 0.081, "900 K": 0.34}}, "undoped_carriers_of_each_sign_per_cm3": {"300 K": 7.4e+16, "600 K": 4.5e+18, "900 K": 2.6e+19}, "fermi_level_above_the_conduction_band_bottom_eV": {"300 K": [-0.07, -0.01, 0.09, 0.28], "600 K": [-0.13, -0.08, 0.05, 0.28], "900 K": [-0.12, -0.11, 0.0, 0.27]}, "conductivity_mass_in_electron_masses": {"300 K": [0.57, 0.58, 0.67, 1.1], "600 K": [0.71, 0.72, 0.79, 1.2], "900 K": [0.87, 0.87, 0.91, 1.2]}, "seebeck_mass_in_electron_masses": {"300 K": [0.75, 0.76, 0.88, 1.2], "600 K": [0.92, 0.93, 1.0, 1.0], "900 K": [1.0, 1.0, 1.0, 0.93]}, "highest_power_factor_over_relaxation_time_1e10_W_per_m_K2_s": {"300 K": 5.5, "600 K": 16, "900 K": 23}, "doping_at_that_power_factor_per_cm3": {"300 K": 4e+20, "600 K": 3e+20, "900 K": 4e+20}, "seebeck_coefficient_at_that_power_factor_microvolt_per_K": {"300 K": -66, "600 K": -132, "900 K": -151}, "with_a_coefficient_of_at_least_100_microvolt_per_K": {"highest_power_factor_over_relaxation_time_1e10_W_per_m_K2_s": {"300 K": 5.2}, "doping_at_that_power_factor_per_cm3": {"300 K": 1e+20}, "seebeck_coefficient_at_that_power_factor_microvolt_per_K": {"300 K": -101}}, "gap_of_these_bands_eV": 0.29}, "structure": {"cell": {"a": 13.078, "b": 3.877, "c": 9.118, "beta": 116.47}, "sites": [["Sr", "4i", 0.1741, 0, 0.7021], ["Cu", "4i", 0.4444, 0, 0.7079], ["Zr", "2a", 0, 0, 0], ["S", "2d", 0, 0.5, 0.5], ["S", "4i", 0.1536, 0, 0.3011], ["S", "4i", 0.385, 0, 0.057]], "relaxed_in": "r²SCAN", "starting_structure": "a calculated one, made by putting other elements into a structure from the Materials Project or the Crystallography Open Database and relaxing it with the learned potential PET-OMat"}, "ground_state": {"method": "r²SCAN", "program": "dft", "energy_above_hull_meV_per_atom": 0, "magnetic_order": "none"}, "notes_on_the_results": {"notes": ["The undoped crystal's own electrons and holes change the coefficient by 10 μV/K or more up to 10¹⁹ per cm³ at 600 K and up to 10²⁰ at 900 K, and the second set's often at heavier doping and lower temperature too. Those values hang on the gap, and on giving electrons and holes the same relaxation time. r²SCAN usually makes a gap too narrow. HSE06 gives these bands a gap of 0.91 eV.", "The bands have a gap of 0.29 eV, against a gap of 0.29 eV without spin–orbit coupling.", "Within 0.3 eV of their bottom, the conduction bands have minima at the zone-boundary point k = (1, 0, 0) (one valley). Here k is in the reciprocal axes of the conventional cell. Valleys with a barrier of under 15 meV between them count as one.", "The values without an axis are for grains of all orientations side by side. In so low a symmetry the axes are the conductivity's principal ones, which are found anew at each doping and temperature. It can conduct under 5% as well along the third as it does at best, so the coefficient there is of little use, and a few carriers of the other sign can set it.", "The highest power factor is sought among the dopings of 10¹⁷ to 10²¹ per cm³ that give the coefficient the carriers' own sign, and leave the Fermi level within 0.5 eV of the gap. At 300 K its coefficient is under 100 μV/K in size, so the carriers' own conduction of heat would leave a poor thermoelectric."]}, "run_times": {"this_property": ["r²SCAN+SOC single point with band energies, 3 runs (10 atoms, 108 k-points): from 17 s (bands at 58 k-points) to 30 s (bands at 117 k-points) on 16 vCPUs (AMD EPYC), summing to 67 s.", "BoltzTraP2, band interpolation and Boltzmann transport (10 atoms, 6 bands, 220 irreducible k-points): 5 s on 4 vCPUs (AMD EPYC).", "BoltzTraP2, band interpolation and search for valleys (10 atoms, 6 bands, 220 irreducible k-points): 4 s on 4 vCPUs (AMD EPYC).", "Together these used 18 vCPU-minutes."]}}